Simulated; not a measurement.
{"formula": "Cu5O2(SeO3)2Cl2", "space_group": "P2_1/c", "property": "a calculation that gave no result", "of": {"calculation": "magnetocrystalline anisotropy", "settings": {"functional": "r2SCAN", "self-consistent": false}}, "method": {"name": "magnetocrystalline anisotropy, for the crystal as relaxed in r²SCAN+U (U = 3 eV on Cu)", "program": "dft"}, "notes": ["The remaining notes are on the crystal's structure and ground state.", "In our tests on ten oxides and oxychlorides of divalent Cu, the gap in r²SCAN with a U missed measured ones by 0.4 eV on average, and was from 1.0 too narrow to 0.4 too wide.", "r²SCAN+U can choose the wrong magnetic order, or give one to a crystal that really has none."], "structure": {"cell": {"a": 5.446, "b": 8.126, "c": 11.108, "beta": 99.33}, "sites": [["Cu", "2a", 0, 0, 0], ["Cu", "4e", 0.4779, 0.0776, 0.8807], ["Cu", "4e", 0.4803, 0.2146, 0.6171], ["Se", "4e", 0.1356, 0.0892, 0.2857], ["Cl", "4e", 0.2807, 0.6543, 0.025], ["O", "4e", 0.0789, 0.5654, 0.3404], ["O", "4e", 0.2851, 0.2344, 0.7513], ["O", "4e", 0.3273, 0.1003, 0.027], ["O", "4e", 0.3499, 0.5597, 0.7607]], "relaxed_in": "r²SCAN+U (U = 3 eV on Cu)", "starting_structure": "a measured one from the Crystallography Open Database"}, "ground_state": {"method": "r²SCAN+U", "program": "dft", "energy_above_hull_meV_per_atom": 0, "magnetic_order": "antiferromagnetic"}, "notes_on_the_results": {"notes": ["The anisotropy is not settled, since the spins' response to spin–orbit coupling comes out unstable. An unstable response may be the method's fault, or the calculated collinear order may be no minimum."]}, "run_times": {"this_calculation": ["r²SCAN single point with force-theorem magnetic anisotropy, stopped by an error, 3 runs (34 atoms, 24 k-points, spin-polarised): 71 s to 6.2 min each on 16 vCPUs, summing to 9.8 min."]}}